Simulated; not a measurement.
{"formula": "BeZnGe2As4", "space_group": "I-42m", "property": "lattice thermal conductivity", "of": {"temperature_K": 600}, "method": {"name": "the phonons' Boltzmann equation with three-phonon, four-phonon and isotope scattering but none by electrons, and wave-like tunnelling between branches, on forces from r²SCAN", "program": "The DFT code, phono3py 4.13 and FourPhonon 1.3, with our own scripts for the force constants", "known_error": "In our test of r²SCAN near 300 K on 44 crystals that are bonded in three dimensions, it lay typically 13% above single crystals' measured values and 50% above polycrystals', and one in ten was off by a factor of 2. None of those was a metal or a magnet, or held hydrogen."}, "notes": ["Be and Zn are ordered here on sites with like surroundings, over which a real sample may mix them at random. The conductivity is the ordered model's. Scattering by disorder is left out, so the disordered alloy's may be several times lower, above all where it mixes unlike masses.", "The conductivity is a mean over directions, for the perfect lattice as it is at 0 K, whether or not that survives to this temperature.", "The force constants were fitted to the forces in 140 randomly displaced supercells, without the long-range forces of Born charges, which need a gap.", "In r²SCAN the crystal has no gap, or one of under 0.1 eV. Heat that electrons carry, which is most of a good metal's, is left out, and so is their scattering of phonons. In our test, InAs, InSb and black phosphorus, whose calculated gaps are under 0.1 eV, came within 13% of their measured conductivities. Cu, TiC and θ-TaN came within 15% of the lattice's part in published calculations that have that scattering, but W was 4 times as high. Al was about 2 to 3.5 times as high as published even without it. TiN, HfN, TaC and NbC, which were checked for their high values, were 4 to 9 times as high as published lattice parts.", "The strongest bonds set the cubic forces' share, which says little of a loosely held atom.", "The carriers' medians are weighted by the heat that each mode carries, and that of the free path needn't be the product of the other two. These medians follow whichever modes still carry the heat, so more scattering can raise them.", "Branches are counted from the lowest at each wavevector.", "The phonons' mesh has 1,210 wavevectors, and a listed mode's share of the heat is that of all its equivalent wavevectors together. The modes nearest Γ also stand for the longer waves that the mesh misses, so their shares, and those of the lowest frequencies, depend on the mesh.", "Tunnelling between branches is in the conductivity, and is left out of the shares of the heat and of the medians.", "The grains' walls are taken to scatter every phonon. The values by axis within one grain have the bulk crystal's tunnelling.", "The heat capacity and the diffusivity too are the vibrations' alone.", "The supercells' electrons are smeared by 0.2 eV, which weakens any anomaly that comes from the Fermi surface.", "Wavevectors q are in the reciprocal axes of the conventional cell."], "caution": "The crystal's structure or ground state is in some doubt; see the notes after the results.", "values": {"conductivity_W_per_m_K": 13, "conductivity_by_axis_W_per_m_K": {"a": 14, "b": 14, "c": 11}, "isotopically_pure_conductivity_W_per_m_K": 13, "conductivity_in_100_nm_grains_W_per_m_K": 6.2, "conductivity_by_axis_within_one_100_nm_grain_W_per_m_K": {"a": 7.0, "b": 7.0, "c": 4.8}, "frequency_below_which_heat_is_carried_in_100_nm_grains_cm-1": {"50%": 73, "90%": 148}, "percent_of_heat_by_the_lowest_three_branches_in_100_nm_grains": 61, "lattice_thermal_diffusivity_mm2_per_s": 6.8, "isochoric_heat_capacity_MJ_per_m3_K": 1.91, "heat_carriers": {"median_free_path_nm": 110, "median_speed_km_per_s": 2.6, "median_lifetime_ps": 32, "percent_of_heat_capacity_that_carries_half_the_heat": 0.96}, "frequency_below_which_heat_is_carried_cm-1": {"50%": 53, "90%": 112}, "percent_of_heat_by_frequency_cm-1": {"0 to 20": 4, "20 to 40": 30, "40 to 60": 23, "60 to 80": 19, "80 to 100": 9, "100 to 120": 6, "120 to 140": 3, "140 to 160": 1, "over 160": 4}, "percent_of_heat_by_branch": {"1": 32, "2": 22, "3": 25, "4": 3, "5": 4, "6": 4, "7 to 24": 11}, "modes_that_carry_the_most_heat": [{"branch": 3, "at": "q = (1/11, 0, 0)", "equivalent_wavevectors": 4, "frequency_cm-1": 27, "speed_km_per_s": 4.8, "lifetime_ps": 220, "percent_of_heat": 5.8}, {"branch": 1, "at": "q = (1/11, 0, 1/5)", "equivalent_wavevectors": 8, "frequency_cm-1": 20, "speed_km_per_s": 2.5, "lifetime_ps": 390, "percent_of_heat": 4.9}, {"branch": 3, "at": "q = (0, 0, 1/5)", "equivalent_wavevectors": 2, "frequency_cm-1": 28, "speed_km_per_s": 4.6, "lifetime_ps": 210, "percent_of_heat": 2.9}, {"branch": 1, "at": "q = (1/11, 1/11, 0)", "equivalent_wavevectors": 4, "frequency_cm-1": 20, "speed_km_per_s": 2.6, "lifetime_ps": 420, "percent_of_heat": 2.7}, {"branch": 3, "at": "q = (1/11, 1/11, 0)", "equivalent_wavevectors": 4, "frequency_cm-1": 41, "speed_km_per_s": 5.1, "lifetime_ps": 85, "percent_of_heat": 2.1}, {"branch": 1, "at": "q = (1/11, 0, 0)", "equivalent_wavevectors": 4, "frequency_cm-1": 19, "speed_km_per_s": 3.4, "lifetime_ps": 160, "percent_of_heat": 2.0}, {"branch": 2, "at": "q = (1/11, 0, 0)", "equivalent_wavevectors": 4, "frequency_cm-1": 19, "speed_km_per_s": 3.4, "lifetime_ps": 150, "percent_of_heat": 1.9}, {"branch": 1, "at": "q = (1/11, 1/11, 1/5)", "equivalent_wavevectors": 8, "frequency_cm-1": 27, "speed_km_per_s": 2.6, "lifetime_ps": 150, "percent_of_heat": 1.9}], "heat_capacity_weighted_anharmonic_linewidth_percent_of_frequency": 1.2, "cubic_forces_at_classical_thermal_displacements_percent_of_harmonic": 23, "four_phonon_percent_of_heat_carrying_phonons_scattering": 15, "tunnelling_percent_of_conductivity": 1}, "structure": {"cell": {"a": 5.536, "c": 10.987}, "sites": [["Be", "2a", 0, 0, 0], ["Zn", "2b", 0, 0, 0.5], ["Ge", "4d", 0, 0.5, 0.25], ["As", "8i", 0.2367, 0.2367, 0.1157]], "relaxed_in": "r²SCAN", "starting_structure": "a calculated one from the Alexandria database"}, "ground_state": {"method": "r²SCAN", "program": "dft", "energy_above_hull_meV_per_atom": 15, "magnetic_order": "none"}, "notes_on_the_results": {"notes": ["The conductivity would be 19% higher without four-phonon scattering, and 1% lower in the relaxation-time approximation.", "Our own correction for the longest sound waves, which phono3py's mesh samples poorly, gives 12% of the conductivity.", "By the fitted force constants, the lowest optical mode at Γ is 87 cm⁻¹, moving the atoms mostly perpendicular to c, with 49% of its kinetic energy on As, 29% on Zn and 21% on Ge; and the lowest mode of the waves that double the cell, at q = (1/2, 1/2, 0), is 64 cm⁻¹, with 54% of its kinetic energy on As, 29% on Ge and 18% on Zn.", "A separate calculation of its harmonic spectrum, by frozen waves, found no imaginary mode at its own wavevectors.", "The remaining notes are on the crystal's structure and ground state.", "In r²SCAN, a gap as narrow as this crystal's is often half the real one, or less."]}, "run_times": {"this_property": ["Drawing of randomly displaced supercells: 1 s on 4 vCPUs (AMD EPYC).", "r²SCAN single point, 144 runs: from 11 s (24 atoms, 32 k-points) to 53 s (40 atoms, 60 k-points) on 16 vCPUs (AMD EPYC), summing to 54 min.", "phono3py and FourPhonon, phonon Boltzmann transport with three-phonon scattering and randomly sampled four-phonon processes, after a fit of force constants to given forces (8 atoms, 1,210 three-phonon q-points): 2.3 min on 16 vCPUs (Intel Xeon).", "Together these used 15 vCPU-hours."]}}